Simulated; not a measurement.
{"property": "capture of carriers at a defect's level", "host": "diamond", "formula": "C", "space_group": "Fd-3m", "defect": "an interstitial C next to an interstitial H", "symbol": "C_i–H_i", "level": "(0/-1)", "series": ["Capture at the levels of C_i–H_i in diamond", "Capture at the (0/-1) level of C_i in diamond, alone and with a neighbouring defect", "Capture at the (0/-1) level of H_i in diamond, alone and with a neighbouring defect"], "method": "Every value is calculated by DFT, and not measured, in our plane-wave PAW DFT code. Each is under its method's name: the screened hybrid HSE06; DD-r²SCAN, which is r²SCAN with a share of 1/ε∞ = 0.173 of unscreened exact exchange; the middle-range hybrid HISS; or plain r²SCAN, whose gap is too narrow. The cell has 216 sites, on r²SCAN's lattice, with a shifted 2×2×2 k-mesh and smooth cutoffs centred on 480 eV (HSE06 and HISS) and 510 eV (DD-r²SCAN and r²SCAN). Each charge's start came from a search of many sites, shapes and spins in r²SCAN and HSE06, on an earlier build. HSE06 relaxed those starts. To find two states that a downhill path joins, one charge's structure is then given the other charge and relaxed. Each method relaxed both states at those spins, and followed each along the line through the minima, with closed shells kept unpolarised. Lower electronic states were searched for at both minima's structures, and not at the other points. The points take a looser SCF tolerance than the default, which moved a test's energy by under 0.2 meV. Where the carrier leaves its orbital on the defect, the difference of the two curves is extended as a straight line. Levels have Kumagai and Oba's correction (Phys. Rev. B 89, 195205), and count from that method's own band edges. Cross-sections follow Alkauskas, Yan and Van de Walle (Phys. Rev. B 90, 075202), on each method's anharmonic curves. All take HSE06's electron–phonon coupling with the bands within 26 meV of the edge, uncorrected for the cell's charge, and a point charge's Sommerfeld factor at HSE06's harmonic mean mass. That analysis is by our own code. There is no spin–orbit coupling, dispersion term, vibrational entropy or narrowing of the gap by vibrations.", "lab_check": {"result": "This kind missed most of the marks that were set before it was compared with measurements. Only its levels passed. The figures are HSE06's, mostly for Si, Ge and GaN, and no gate oxide or silicon nitride was checked.", "levels": "Passed in HSE06 and DD-r²SCAN, and missed in the other two. 55 of 57 were found, and missed by 0.13 eV on average (10% of the gap), and by up to 0.67. DD-r²SCAN's missed by 0.13, HISS's by 0.18 and r²SCAN's by 0.28. Differences within a host missed by 0.14 eV, which is 90% of their mean size, though those over 0.2 eV had the right sign in 93% of pairs. The only three in oxides (Ga₂O₃ and ZnO) were all about 0.4 eV too shallow (34 to 71% of their depth). HSE06's gaps of GaN and AlN are 8% too narrow, and the other hybrids' 5 to 16% too wide. Oxides' gaps may be further off.", "relaxation_energies": "Missed. 20 were too large by 0.17 eV on average (53% of the measured mean), as an offset and not a factor, and the other hybrids' were larger still. In GaN about 0.07 eV of that comes from how the measured ones are defined. Changes within a host were good to 28%, and those over 0.1 eV had the right sign in 96% of pairs. Ten phonon energies were 37% too low, largely as they leave out the ions beyond the cell.", "light": "Missed. All 16 energies were too low, by 0.45 eV on average (17%; DD-r²SCAN's missed by 12% and HISS's by 11%) and by up to 1.3 in ZnO, though changes over 0.2 eV within a host all had the right sign. Ten widths in GaN were within 11% on average, but their order was unreliable.", "cross_sections": "Missed badly. 30 of 44 got a value. The 16 that release under three times their relaxation energy were off by a median factor of 10, and by up to 10⁵. The other 14 were off by a median factor of about 6,000, and by up to 10¹⁰ or more, nearly all too low, as were all 7 at attractive centres.", "barriers": "Missed. The cross-sections' own had a value for only 11, which missed by 0.02 eV on average, or as much as their size. Of the 16 classical barriers on the curves, 8 were under 0.1 eV, and the rest were 0.12 to 2.3 eV. So a high barrier or a small cross-section here doesn't show that the real capture is slow."}, "known_error": "A random sample, of 69 levels of 25 defects, was repeated in HSE06 in a cell about twice as large, at one k-point. In gaps over 2 eV the levels moved by 0.3% of the gap on average, the relaxation energies by 1.5% of their mean and the barriers by 5% of theirs. In narrower gaps those were 1.3%, 7% and 27%, the last mostly in a few cases. Cross-sections typically moved under twofold, but at worst by over 10⁵ (in Ge). By the later, fuller set of those repeats, about one in nine distances between the minima, and one in seven Huang–Rhys factors, moved by 10% or more. Searching 26 crossings in all coordinates changed their barriers by about 20% of their mean, and lowered 5 by over 0.1 eV. In a small cell, VASP's HSE06 repeated 172 sums of the two relaxation energies to 0.3% of their mean in the wider gaps, and to 0.5% in the narrower. In one more it ended in another electronic state, and was 55% higher. A barrier that rests on an extended curve is rough. Searching 61 defects again, with three times the random moves, found a lower state at 7 of their 183 stable charges (4%).", "definitions": "Q is the mass-weighted distance along the straight line from the higher charge's minimum (x = 0) to the lower's (x = 1). A charge's relaxation energy is its energy at the other's structure above its own minimum. Its phonon energy is from the cell's curvature along Q about that minimum, and its Huang–Rhys factor counts the phonons in its relaxation. A barrier on the curves is the least classical energy at which the two states meet, with the carrier at its band's edge. Tunnelling or a crossing off the line can make a real activation energy far lower, and a repulsive centre's field adds to it. Marcus's is (released − λ)²/4λ, for the mean relaxation energy λ, where the two are within twofold. A capture is inverted if it releases more than the final charge's relaxation energy. Light's energies are vertical ones, between the level and that band's edge. They're given where they lie in the gap and both charges keep the carrier on the defect, and don't show that it glows. A width is at half height, for a Gaussian. It takes one vibration along the line for all those in the cell, and so is narrower than they would give wherever soft and stiff ones both take part. A cross-section is for direct capture by many phonons alone, into one final structure, and is the coefficient over √(3kT/m), with the density-of-states mass. It leaves out capture through excited or hydrogen-like states, other vibrations, Auger capture and light, so a real one can be far larger. The carrier is taken to be in its band, though many oxides trap holes by themselves. A host's atom between the sites, with an empty site beside it, has sometimes just swung aside by about 1 Å, with its bonds whole. A small v is a vacancy.", "band_gap_eV": {"HSE06": 5.3, "DD-r²SCAN": 5.59, "HISS": 6.02, "r²SCAN": 4.36}, "level_above_valence_band_eV": {"HSE06": 4.24, "DD-r²SCAN": 4.48, "HISS": 4.81, "r²SCAN": 3.7}, "distance_between_the_minima_u½Å": {"HSE06": 0.25, "DD-r²SCAN": 0.25, "HISS": 0.24, "r²SCAN": 0.24}, "longest_move_of_an_atom_Å": {"HSE06": 0.02, "DD-r²SCAN": 0.02, "HISS": 0.02, "r²SCAN": 0.02}, "states": [{"charge": 0, "net_spin_μB": 1, "structure_in_HSE06": "One H lies between the sites, with 1 C at 1.01 Å. One C lies 0.68 Å from a 4-fold site of C, with 1 H at 1.01 Å and 3 C at 1.32 to 1.44 Å. Those two atoms are 1.01 Å apart. Of the host's other atoms, these have drawn apart: C–C from 1.54 to 2.23 Å and C–C from 1.54 to 2.23 Å.", "relaxation_energy_eV": {"HSE06": 0.06, "DD-r²SCAN": 0.06, "HISS": 0.06, "r²SCAN": 0.06}, "phonon_energy_meV": {"HSE06": 92, "DD-r²SCAN": 94, "HISS": 95, "r²SCAN": 93}, "Huang_Rhys_factor": {"HSE06": 0.67, "DD-r²SCAN": 0.69, "HISS": 0.68, "r²SCAN": 0.65}}, {"charge": -1, "net_spin_μB": 0, "structure_in_HSE06": "One H lies between the sites, with 1 C at 1.01 Å. One C lies 0.68 Å from a 4-fold site of C, with 1 H at 1.01 Å and 3 C at 1.31 to 1.44 Å. Those two atoms are 1.01 Å apart. Of the host's other atoms, these have drawn apart: C–C from 1.54 to 2.24 Å and C–C from 1.54 to 2.24 Å.", "relaxation_energy_eV": {"HSE06": 0.06, "DD-r²SCAN": 0.06, "HISS": 0.06, "r²SCAN": 0.06}, "phonon_energy_meV": {"HSE06": 91, "DD-r²SCAN": 93, "HISS": 94, "r²SCAN": 92}, "Huang_Rhys_factor": {"HSE06": 0.66, "DD-r²SCAN": 0.68, "HISS": 0.67, "r²SCAN": 0.64}}], "electron_capture": {"reaction": "C_i–H_i(0) + e⁻ → C_i–H_i(-1)", "centre": "neutral", "energy_released_eV": {"HSE06": 1.05, "DD-r²SCAN": 1.1, "HISS": 1.21, "r²SCAN": 0.66}, "barrier_on_the_curves_eV": {"HSE06": "over 2.5", "DD-r²SCAN": "over 2.5", "HISS": "over 2.5"}, "Marcus's_barrier_eV": {"HSE06": "over 2.5", "DD-r²SCAN": "over 2.5", "HISS": "over 2.5", "r²SCAN": 1.51}, "emitted_light_eV": {"HSE06": 0.99, "DD-r²SCAN": 1.04, "HISS": 1.14, "r²SCAN": 0.6}, "its_width_at_0_K_eV": {"HSE06": 0.17, "DD-r²SCAN": 0.18, "HISS": 0.18, "r²SCAN": 0.17}, "absorbed_light_that_frees_the_carrier_eV": {"HSE06": 1.12, "DD-r²SCAN": 1.17, "HISS": 1.27, "r²SCAN": 0.72}, "doubts_on_the_cross_section": "In HSE06 the capture releases over three times its relaxation energy, where one vibration gives far too little, and other routes usually take over.", "direct_multiphonon_cross_section_at_300_K_cm²": {"HSE06": "under 1e-24", "DD-r²SCAN": "under 1e-24", "HISS": "under 1e-24", "r²SCAN": 2.3e-20}, "in_HSE06": {"coupling_eV_per_u½Å": 0.019, "coupling_taken_at": "C_i–H_i(-1)", "Sommerfeld_factor_at_300_K": 1.0}}, "hole_capture": {"reaction": "C_i–H_i(-1) + h⁺ → C_i–H_i(0)", "centre": "attractive", "energy_released_eV": {"HSE06": 4.24, "DD-r²SCAN": 4.48, "HISS": 4.81, "r²SCAN": 3.7}, "barrier_on_the_curves_eV": {"HSE06": "over 2.5", "DD-r²SCAN": "over 2.5", "HISS": "over 2.5", "r²SCAN": "over 2.5"}, "Marcus's_barrier_eV": {"HSE06": "over 2.5", "DD-r²SCAN": "over 2.5", "HISS": "over 2.5", "r²SCAN": "over 2.5"}, "emitted_light_eV": {"HSE06": 4.18, "DD-r²SCAN": 4.42, "HISS": 4.75, "r²SCAN": 3.64}, "its_width_at_0_K_eV": {"HSE06": 0.18, "DD-r²SCAN": 0.19, "HISS": 0.19, "r²SCAN": 0.18}, "absorbed_light_that_frees_the_carrier_eV": {"HSE06": 4.3, "DD-r²SCAN": 4.55, "HISS": 4.88, "r²SCAN": 3.76}, "doubts_on_the_cross_section": "In HSE06 the capture releases over three times its relaxation energy, where one vibration gives far too little, and other routes usually take over. An attractive centre often captures much faster through its hydrogen-like states.", "direct_multiphonon_cross_section_at_300_K_cm²": {"HSE06": "under 1e-24", "DD-r²SCAN": "under 1e-24", "HISS": "under 1e-24", "r²SCAN": "under 1e-24"}, "in_HSE06": {"coupling_eV_per_u½Å": 0.025, "coupling_taken_at": "C_i–H_i(0)", "Sommerfeld_factor_at_300_K": 16.0}}, "agreement_between_methods": {"the_level_lies": {"in the gap's upper half": "HSE06, DD-r²SCAN, HISS and r²SCAN"}, "the_lower_barrier_on_the_curves_is": {"neither, within 0.05 eV or both too high": "HSE06, DD-r²SCAN and HISS", "the electron's": "r²SCAN"}, "the_electron's_capture_is": {"inverted": "HSE06, DD-r²SCAN, HISS and r²SCAN"}, "the_hole's_capture_is": {"inverted": "HSE06, DD-r²SCAN, HISS and r²SCAN"}, "range_of_λ_among_the_hybrids_as_percent_of_its_mean": 5}, "atoms_in_HSE06": {"orbital_that_takes_the_carrier": "By Löwdin's projections at x = 0.5 and one k-point, which can make like atoms differ, it has 65% on C2 (mostly p), and 3% on the half of the atoms that is furthest from the defect.", "bonds_and_near_distances_that_change_most_Å_from_0_to_-1": ["C10–C2 1.421 → 1.408", "C12–C14 1.556 → 1.569", "C15–C13 1.556 → 1.568", "C11–C2 1.405 → 1.394", "C4–C7 1.518 → 1.508", "C3–C6 1.518 → 1.508"], "columns": "atom | place at x = 0, in Å from the defect's middle | move to x = 1, in Å | moments at x = 0 and 1, in μB", "nearest_atoms": ["H1 | -0.36 0.04 -0.36 | 0.01 -0.01 0.01 | 0.00 0.00", "C1 | 0.36 -0.04 0.36 | 0.01 0.00 0.01 | 0.05 0.00", "C2 | 0.47 -1.34 0.47 | 0.00 0.00 0.00 | 0.48 0.00", "C3 | 1.45 0.43 -0.46 | -0.01 0.02 0.00 | 0.04 0.00", "C4 | -0.46 0.43 1.45 | 0.00 0.02 -0.01 | 0.04 0.00", "C5 | -1.30 -0.75 -1.30 | 0.01 -0.01 0.01 | 0.00 0.00", "C6 | 0.51 1.20 -1.37 | 0.00 0.01 0.00 | 0.01 0.00", "C7 | -1.37 1.20 0.51 | 0.00 0.01 0.00 | 0.01 0.00", "C8 | -0.39 0.20 -2.20 | 0.00 0.00 0.01 | 0.00 0.00", "C9 | -2.20 0.20 -0.39 | 0.01 0.00 0.00 | 0.00 0.00", "C10 | -0.47 -1.85 -0.47 | 0.01 0.00 0.01 | 0.04 0.00", "C11 | 1.41 -1.78 1.41 | -0.01 0.00 -0.01 | 0.04 0.00", "C12 | -1.27 -0.67 2.23 | 0.01 0.00 -0.02 | 0.01 0.00", "C13 | 2.23 -0.67 -1.27 | -0.02 0.00 0.01 | 0.01 0.00", "C14 | -2.19 0.20 3.14 | 0.00 0.00 0.00 | 0.00 0.00", "C15 | 3.14 0.20 -2.19 | 0.00 0.00 0.00 | 0.00 0.00"]}, "curves_in_HSE06": {"columns": "x | Q in u½Å | the cell's energy in eV above its own minimum, of C_i–H_i(0) | of C_i–H_i(-1). Brackets mark a point that the curve leaves out, as one charge's electrons are changing their state there or before it, and a dash one that wasn't obtained.", "points": ["-6.59 | -1.63 | 2.596 | 3.360", "-4.82 | -1.19 | 1.397 | 1.991", "-3.14 | -0.78 | 0.597 | 1.016", "-1.51 | -0.37 | 0.139 | 0.376", "0.00 | 0.00 | 0.000 | 0.060", "0.50 | 0.12 | 0.015 | 0.015", "1.00 | 0.25 | 0.062 | 0.000", "2.52 | 0.62 | 0.395 | 0.142", "4.13 | 1.02 | 1.066 | 0.603", "5.75 | 1.42 | 2.084 | 1.403", "7.45 | 1.84 | 3.515 | 2.603"]}, "host_crystal": {"primitive_cell_Å": ["0.0000 1.7799 -1.7799", "-1.7799 -1.7799 0.0000", "0.0000 1.7799 1.7799"], "supercell_matrix": [[-3, 0, 3], [-3, 0, -3], [-3, -6, -3]], "nearest_image_Å": 10.7, "means_over_directions_in_r²SCAN": {"optical_permittivity": 5.78, "static_permittivity": 5.78}, "masses_of_one_band_and_valley_in_HSE06": {"electron": {"density_of_states": 0.48, "harmonic_mean": 0.37}, "hole": {"density_of_states": 0.61, "harmonic_mean": 0.33}}}, "run_times": ["HSE06 relaxation and search for lower electronic states in our DFT code, 3 runs (218 atoms): 28 to 32 s each on one H100.", "HSE06 in our DFT code: both charges' relaxations, the points of both curves, and the searches for lower electronic states (218 atoms): 248 s on one H100.", "HSE06 relaxation of the perfect supercell, and band edges in the primitive cell, in our DFT code (216 atoms): 11 s on one H200.", "HSE06 electron–phonon couplings with the band edges in our DFT code (218 atoms): 134 s on one H100.", "DD-r²SCAN in our DFT code: both charges' relaxations, the points of both curves, and the searches for lower electronic states (218 atoms): 259 s on one H100.", "DD-r²SCAN relaxation of the perfect supercell, and band edges in the primitive cell, in our DFT code (216 atoms): 16 s on one H200.", "HISS in our DFT code: both charges' relaxations, the points of both curves, and the searches for lower electronic states (218 atoms): 208 s on one H100.", "HISS relaxation of the perfect supercell, and band edges in the primitive cell, in our DFT code (216 atoms): 32 s on one H200.", "r²SCAN in our DFT code: both charges' relaxations, the points of both curves, and the searches for lower electronic states (218 atoms): 1,033 s on 32 vCPUs (AMD EPYC 9755).", "r²SCAN relaxation of the perfect supercell, and band edges in the primitive cell, in our DFT code (216 atoms): 22 s on 32 vCPUs (AMD EPYC)."]}